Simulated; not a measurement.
{"formula": "Ca4In3", "space_group": "R-3m", "property": "relaxed structure and formation energy", "method": {"name": "r²SCAN", "program": "dft", "known_error": "On alloys and other crystals with few anions or none in our tests, it missed measured formation enthalpies by 0.05 eV per atom and volumes by 1.5% on average. Its competing phases and elements may have used any of our builds. Put on one zero, their energies agreed within 0.13 meV per atom in nine of ten, but about one magnetic run in fifty ended in another state."}, "notes": ["A learned potential took the relaxation's first steps, and DFT finished it. No distortion of lower symmetry was looked for, except any that an order of spins or orbitals brings, so the crystal may be unstable against one.", "The hull is built from a list of measured and predicted phases of these elements, in the same method. Most of those were relaxed by a learned potential and then loosely by DFT, which in a few left the potential's cell as it was.", "The states at the Fermi level are averaged over about 0.1 eV.", "A label such as Ca1 counts that element's sites, in the structure's order.", "The formation energy is relative to fcc Ca and tetragonal In."], "values": {"formation_energy_eV_per_atom": -0.476, "energy_above_hull_meV_per_atom": 59, "cohesive_energy_eV_per_atom": 2.69, "band_gap_eV": 0.0, "states_at_fermi_level_per_eV_per_atom": 0.45, "unenhanced_sommerfeld_coefficient_mJ_per_K2_per_mol_of_atoms": 1.06, "density_g_per_cm3": 3.76, "volume_Å3_per_atom": 31.87, "magnetic_order": "none", "dimensions_of_bonding": 3, "is_polar": false, "nearest_neighbours_Å": {"Ca–In": 3.28}, "neighbours": {"Ca1": "5 In (3 at 3.33 and 2 at 3.34 Å) and 6 Ca (3 at 3.79 and 3 at 3.81 Å)", "Ca2": "7 In (3 at 3.28 and 4 at 3.32 Å) and 6 Ca (3 at 3.81 and 3 at 3.87 Å)", "In1": "8 Ca (6 at 3.32 and 2 at 3.34 Å)", "In2": "8 Ca at 3.28 to 3.34 Å"}, "shortest_distances_of_other_pairs_Å": {"In–In": 3.8}, "lowest_mixture_of_other_formulas": [{"formula": "CaIn", "space_group": "I4/mmm", "share_of_atoms": 0.571, "formation_energy_eV_per_atom": -0.586, "structure_is_from": "the Materials Project"}, {"formula": "Ca2In", "space_group": "Pnma", "share_of_atoms": 0.429, "formation_energy_eV_per_atom": -0.468, "structure_is_from": "the Materials Project"}], "energy_above_that_mixture_meV_per_atom": 59}, "structure": {"cell": {"a": 5.395, "c": 26.554}, "sites": [["Ca", "6c", 0, 0, 0.1259], ["Ca", "6c", 0, 0, 0.3766], ["In", "3a", 0, 0, 0], ["In", "6c", 0, 0, 0.2516]], "relaxed_in": "r²SCAN", "before_relaxation": {"source": "a calculated one from the Alexandria database", "space_group": "R-3m", "cell": {"a": 5.41, "c": 26.611}, "sites": [["Ca", "6c", 0, 0, 0.1266], ["Ca", "6c", 0, 0, 0.3775], ["In", "3a", 0, 0, 0], ["In", "6c", 0, 0, 0.2521]]}}, "notes_on_the_results": {"notes": ["Another structure of this formula, one from Alexandria in space group R-3, lies 35 meV per atom below the crystal. That structure has a formation energy of −0.511 eV per atom and 29.5 Å³ per atom, and is listed with 14 atoms in its primitive cell. On its own mesh of k-points, that structure's gap is zero in r²SCAN.", "No lower state came from starting with parallel or opposed spins."]}, "run_times": {"relaxation_and_ground_state": ["The learned potential PET-MAD, first guess at the structure, which DFT may not use (7 atoms): 13 s on 4 vCPUs (AMD EPYC).", "r²SCAN single point, 7 runs (7 atoms): from 5 s (200 k-points, light settings) to 14 s (196 k-points, spin-polarised, light settings) on 4 vCPUs (AMD EPYC), summing to 79 s.", "r²SCAN single point, 4 runs (14 atoms, spin-polarised, light settings): from 5 s (98 k-points) to 13 s (100 k-points) on 16 vCPUs (AMD EPYC), summing to 32 s.", "r²SCAN relaxation (7 atoms, 196 k-points, 4 steps): 16 s on 4 vCPUs (AMD EPYC).", "r²SCAN single point with band energies (7 atoms, 242 k-points, bands at 98 k-points): 18 s on 4 vCPUs (AMD EPYC).", "Together these used 17 vCPU-minutes."]}}